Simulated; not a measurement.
{"material": "amorphous SiO₂/largely crystalline HfO₂ with an oxide layer of 50% Li and 50% Sc", "family": "dipole layers between amorphous silica and largely crystalline hafnia", "design": {"dopant": "Sc", "codopant": "Li", "share": 50}, "added_cations_1e14_per_cm2": {"Li": 3.63, "Sc": 3.63}, "method": "Learned potentials made this structure. NEP89 quenched the two films, and PET-MAD relaxed them, and then, with every mass set to 25 u, melted the middle of the stack at 5000 K, held it at 3200 K for 4.5 ps, cooled it to 1400 K in 9 ps and then to 100 K, and relaxed it. r²SCAN at 500 eV (PAW, Γ point, dipole correction) then relaxed it for up to 12 steps, towards 0.12 eV/Å. Atoms tagged 0 stayed where the potentials put them, and those tagged 2 moved as one body. The undoped stacks' and crystalline oxides' values were calculated beforehand in the DFT code, with the same PAW files. A threshold shift is the vacuum step of a blank, which is the same stack with a layer of HfO₂, less this stack's.", "check_against_measurements": "This method missed its check: for six elements, differences between mean shifts were 0.32 V off, where 0.25 was allowed and predicting no change gives 0.44. That supports a large change's direction, and not its size. The other quantities are unchecked. No measured shift was compared for Li. Measured with Sc alone, in other stacks: −0.05 V for a whole film of its oxide, with fixed charge taken out (Adachi et al., ECS Transactions 11(4), 157, 2007).", "limits": "There is no silicon channel, gate metal or fixed charge, and the layer was put at the interface by hand. The potentials have no explicit long-range electrostatics. PET-MAD's energies favour large dipoles more than r²SCAN's do, so it probably exaggerates differences between layers. The slab's free faces can set its gap. The melt's height is fixed by an assumed volume for each oxide, which the added thickness mostly repeats.", "note": "This is one small glass. Its step scatters from glass to glass by 0.6 to 1.2 V, depending on the layer, so only the mean of many is a prediction. A state's shares are as the DFT code divides it among the atoms, and another division would give other shares.", "zero_of_the_shifts": "The blank only adds HfO₂ to HfO₂, which should shift nothing, yet its vacuum step lies 0.26 ± 0.05 V from that of the stack with no layer, for an unknown cause. So the zero of these shifts is unsure by about that much, and those from the blank were mostly more negative than the measured ones.", "threshold_shift_of_all_cells_V": {"mean": -0.654, "standard_error": 0.082, "cells": 128, "mean_from_the_stack_with_no_layer": -0.389}, "r2SCAN": {"vacuum_step_hafnia_less_silica_eV": -1.42, "slab_gap_eV": 4.325, "highest_filled_state_shares": {"O": 0.95, "Si": 0.04, "Hf": 0.0, "Li": 0.0, "Sc": 0.01}, "lowest_empty_state_shares": {"O": 0.4, "Si": 0.0, "Hf": 0.57, "Li": 0.0, "Sc": 0.03}, "threshold_shift_V": 0.872, "largest_force_left_eV_per_angstrom": 0.108, "dopants": {"Li": {"effective_coordination_number": 3.31, "oxygen_bond_angstrom": 1.962, "share_of_its_oxygens_on_Si": 0.4, "share_of_its_oxygens_on_Hf": 0.8}, "Sc": {"effective_coordination_number": 4.76, "oxygen_bond_angstrom": 2.064, "share_of_its_oxygens_on_Si": 0.32, "share_of_its_oxygens_on_Hf": 0.74}}, "Si_O_Si_bridges": 42, "oxygens_on_one_Si": 12, "O_O_bonds": 0}, "structure_from_the_learned_potentials": {"cell_angstrom": [10.5, 10.5, 28.0], "elements": "O O Si Si O O O O O Si O O O Si Si Si O O Si O Si O O Si O Si O Si O O O O O O O Si Si O Si O Si Si Si O O O Si Si O Si O O O O Si O O Si O O O O O O Si O O O O O Si O Hf O O O O Hf Hf Hf O O O O O Hf O Hf O Hf O O O O Hf Hf O O Hf O O O Hf Hf Hf O O O O Hf O O Hf O O Hf Hf O O O O O O O O Hf O Hf O O O O Hf O O O Hf Hf O Hf O O Hf O O O Li O Li O Sc Sc Sc O Li O Sc O Li O", "tags": "0101110001010011111010110011101101100000001000010100000110111011010100112212122211112121211122221212111212221122211211221221111211121221222112121111111111111111", "positions_angstrom": [[4.548, 9.423, 6.252], [9.81, 3.564, 9.299], [1.286, 8.733, 8.861], [0.619, 2.672, 9.64], [2.252, 3.435, 15.098], [3.564, 0.306, 10.26], [8.358, 1.677, 8.423], [8.595, 7.397, 7.716], [8.01, 4.345, 7.528], [4.707, 5.824, 10.161], [7.079, 8.586, 5.763], [0.338, 1.733, 10.898], [4.397, 6.359, 8.639], [4.321, 5.8, 7.143], [5.436, 2.563, 12.402], [2.643, 9.918, 11.226], [8.963, 8.748, 10.049], [8.823, 5.028, 12.538], [9.966, 6.145, 12.744], [0.946, 1.65, 8.405], [9.306, 7.346, 9.192], [2.76, 8.645, 8.174], [5.945, 1.247, 9.649], [3.142, 3.962, 13.843], [8.089, 6.135, 5.536], [7.242, 4.876, 6.183], [5.957, 1.056, 12.754], [4.371, 1.636, 9.751], [4.485, 3.016, 13.693], [6.336, 0.711, 5.281], [5.458, 6.696, 11.439], [3.242, 5.683, 10.894], [6.229, 2.314, 7.32], [5.213, 9.304, 13.751], [2.228, 3.823, 12.528], [0.662, 1.818, 6.794], [0.393, 9.435, 6.187], [3.767, 2.085, 8.254], [6.037, 2.273, 5.722], [2.039, 2.406, 6.218], [8.977, 3.139, 7.992], [6.831, 1.205, 8.32], [0.323, 0.927, 12.266], [0.237, 0.528, 5.888], [6.647, 10.227, 7.7], [4.456, 2.57, 5.582], [3.451, 2.866, 6.837], [8.882, 8.969, 11.659], [1.895, 8.942, 5.745], [1.934, 4.808, 11.272], [9.952, 2.892, 6.709], [6.951, 3.549, 5.211], [3.434, 4.455, 7.119], [9.718, 8.455, 5.593], [8.378, 7.651, 6.128], [4.403, 2.557, 11.106], [1.718, 3.794, 10.013], [3.227, 8.516, 6.6], [9.828, 10.191, 12.163], [0.749, 5.787, 11.756], [10.38, 1.931, 13.448], [3.613, 6.975, 6.272], [3.762, 5.469, 13.947], [5.788, 4.671, 9.986], [6.135, 9.835, 6.202], [8.601, 6.161, 9.997], [0.512, 7.299, 9.038], [9.386, 7.625, 12.358], [0.296, 9.447, 7.8], [5.799, 5.492, 6.577], [6.581, 10.175, 13.377], [1.433, 9.381, 10.324], [1.563, 0.129, 21.26], [5.398, 8.884, 20.78], [6.755, 9.086, 16.994], [0.194, 0.133, 22.732], [9.589, 6.832, 18.574], [9.4, 1.879, 22.36], [1.562, 7.129, 21.258], [9.4, 8.878, 22.362], [5.435, 5.303, 16.783], [1.593, 1.957, 17.227], [4.265, 3.145, 18.246], [8.004, 6.107, 16.555], [5.443, 7.132, 22.738], [4.849, 5.007, 18.625], [8.254, 0.129, 22.788], [5.76, 1.849, 18.608], [2.675, 1.879, 20.976], [0.738, 5.433, 18.651], [3.932, 0.177, 15.776], [9.58, 8.877, 16.712], [0.195, 7.132, 22.733], [8.254, 3.63, 22.787], [4.147, 8.878, 22.363], [6.811, 7.13, 21.264], [3.07, 7.943, 14.839], [0.147, 5.385, 20.775], [2.675, 7.192, 16.816], [7.923, 1.88, 20.976], [1.911, 0.335, 12.449], [1.481, 0.219, 15.119], [0.747, 2.007, 15.276], [1.562, 3.63, 21.259], [4.557, 7.244, 13.236], [8.254, 7.128, 22.789], [5.443, 0.131, 22.737], [7.923, 5.38, 20.975], [0.915, 6.105, 16.715], [8.284, 0.086, 16.721], [7.925, 8.879, 20.976], [5.443, 3.631, 22.739], [4.147, 5.379, 22.365], [10.338, 6.297, 14.294], [1.412, 3.567, 19.193], [4.148, 1.878, 22.365], [2.645, 0.23, 17.398], [6.762, 1.42, 16.971], [0.148, 8.884, 20.776], [5.397, 5.384, 20.781], [2.956, 5.494, 18.002], [0.194, 3.631, 22.731], [3.002, 3.63, 22.787], [5.97, 6.854, 14.537], [1.745, 8.913, 17.211], [10.481, 2.078, 18.557], [9.404, 0.227, 18.511], [6.812, 0.128, 21.265], [4.303, 0.25, 18.452], [9.604, 3.985, 18.339], [6.723, 0.125, 19.253], [3.002, 0.129, 22.787], [6.287, 7.136, 16.501], [0.147, 1.884, 20.774], [2.676, 8.88, 20.972], [1.37, 0.107, 19.094], [9.399, 5.379, 22.361], [6.811, 3.63, 21.264], [5.396, 1.885, 20.781], [3.088, 9.831, 14.238], [3.302, 8.812, 12.208], [3.002, 7.129, 22.786], [0.074, 8.889, 18.578], [2.675, 5.38, 20.974], [7.45, 10.454, 14.718], [9.648, 1.735, 16.435], [2.71, 3.563, 17.317], [6.699, 3.547, 12.333], [5.752, 0.113, 15.902], [7.395, 9.363, 12.216], [9.737, 6.946, 16.034], [8.111, 5.437, 18.52], [5.556, 9.092, 18.714], [4.461, 7.824, 17.438], [5.473, 4.869, 14.904], [6.658, 3.771, 19.104], [7.289, 5.279, 11.173], [6.508, 6.818, 18.91], [8.476, 3.308, 13.024], [1.489, 7.298, 19.17]]}, "structure_after_r2SCAN": {"cell_angstrom": [10.5, 10.5, 28.0], "elements": "O O Si Si O O O O O Si O O O Si Si Si O O Si O Si O O Si O Si O Si O O O O O O O Si Si O Si O Si Si Si O O O Si Si O Si O O O O Si O O Si O O O O O O Si O O O O O Si O Hf O O O O Hf Hf Hf O O O O O Hf O Hf O Hf O O O O Hf Hf O O Hf O O O Hf Hf Hf O O O O Hf O O Hf O O Hf Hf O O O O O O O O Hf O Hf O O O O Hf O O O Hf Hf O Hf O O Hf O O O Li O Li O Sc Sc Sc O Li O Sc O Li O", "tags": "0101110001010011111010110011101101100000001000010100000110111011010100112212122211112121211122221212111212221122211211221221111211121221222112121111111111111111", "positions_angstrom": [[4.548, 9.423, 6.252], [9.808, 3.554, 9.305], [1.286, 8.733, 8.861], [0.603, 2.641, 9.647], [2.375, 3.517, 15.056], [3.612, 0.29, 10.152], [8.358, 1.677, 8.423], [8.595, 7.397, 7.716], [8.01, 4.345, 7.528], [4.765, 5.782, 10.122], [7.079, 8.586, 5.763], [0.267, 1.658, 10.858], [4.397, 6.359, 8.639], [4.321, 5.8, 7.143], [5.46, 2.546, 12.346], [2.73, 9.915, 11.147], [9.045, 8.751, 9.999], [8.915, 4.921, 12.458], [10.011, 6.096, 12.588], [0.946, 1.65, 8.405], [9.331, 7.337, 9.169], [2.76, 8.645, 8.174], [5.97, 1.279, 9.657], [3.224, 4.045, 13.789], [8.089, 6.135, 5.536], [7.242, 4.876, 6.183], [5.877, 1.015, 12.728], [4.389, 1.65, 9.726], [4.546, 3.078, 13.619], [6.336, 0.711, 5.281], [5.548, 6.659, 11.346], [3.31, 5.625, 10.856], [6.229, 2.314, 7.32], [5.438, 9.22, 13.672], [2.23, 3.904, 12.53], [0.662, 1.818, 6.794], [0.393, 9.435, 6.187], [3.767, 2.085, 8.254], [6.037, 2.273, 5.722], [2.039, 2.406, 6.218], [8.977, 3.139, 7.992], [6.831, 1.205, 8.32], [0.407, 0.849, 12.223], [0.237, 0.528, 5.888], [6.647, 10.227, 7.7], [4.456, 2.57, 5.582], [3.451, 2.866, 6.837], [8.955, 8.943, 11.602], [1.895, 8.942, 5.745], [1.966, 4.802, 11.206], [9.952, 2.892, 6.709], [6.951, 3.549, 5.211], [3.434, 4.455, 7.119], [9.718, 8.455, 5.593], [8.378, 7.651, 6.128], [4.387, 2.558, 11.084], [1.746, 3.712, 10.015], [3.227, 8.516, 6.6], [10.021, 10.023, 12.2], [0.754, 5.807, 11.538], [10.473, 1.86, 13.396], [3.613, 6.975, 6.272], [3.894, 5.52, 13.895], [5.832, 4.62, 9.921], [6.135, 9.835, 6.202], [8.632, 6.142, 9.955], [0.512, 7.299, 9.038], [9.246, 7.523, 12.291], [0.296, 9.447, 7.8], [5.799, 5.492, 6.577], [6.712, 10.197, 13.264], [1.476, 9.364, 10.321], [1.992, 0.127, 20.998], [5.827, 8.881, 20.519], [7.076, 9.065, 16.744], [0.623, 0.131, 22.471], [9.979, 6.856, 18.35], [9.829, 1.877, 22.099], [1.991, 7.127, 20.997], [9.829, 8.875, 22.101], [5.831, 5.266, 16.577], [1.892, 1.949, 17.045], [4.611, 3.145, 18.042], [8.365, 6.143, 16.332], [5.872, 7.13, 22.477], [5.208, 5.0, 18.398], [8.684, 0.127, 22.527], [6.102, 1.853, 18.37], [3.104, 1.877, 20.715], [1.108, 5.422, 18.398], [4.236, 0.254, 15.562], [9.892, 8.911, 16.497], [0.624, 7.13, 22.472], [8.683, 3.628, 22.526], [4.576, 8.876, 22.102], [7.24, 7.127, 21.003], [3.304, 7.999, 14.717], [0.576, 5.383, 20.514], [2.992, 7.211, 16.696], [8.352, 1.877, 20.715], [2.032, 0.37, 12.348], [1.756, 0.256, 14.998], [0.96, 2.02, 15.144], [1.991, 3.627, 20.998], [4.727, 7.257, 13.157], [8.683, 7.126, 22.528], [5.872, 0.129, 22.476], [8.352, 5.378, 20.714], [1.259, 6.138, 16.475], [8.56, 0.078, 16.616], [8.354, 8.876, 20.715], [5.872, 3.629, 22.478], [4.576, 5.376, 22.104], [10.562, 6.285, 14.073], [1.803, 3.567, 18.94], [4.576, 1.876, 22.104], [2.979, 0.262, 17.189], [7.067, 1.462, 16.721], [0.577, 8.881, 20.515], [5.826, 5.382, 20.52], [3.313, 5.457, 17.772], [0.623, 3.628, 22.47], [3.431, 3.628, 22.526], [6.235, 6.763, 14.309], [2.069, 8.963, 17.005], [10.827, 2.077, 18.366], [9.776, 0.2, 18.343], [7.241, 0.126, 21.004], [4.673, 0.24, 18.216], [9.977, 4.006, 18.135], [7.142, 0.116, 18.956], [3.432, 0.127, 22.526], [6.625, 7.103, 16.239], [0.576, 1.882, 20.513], [3.105, 8.877, 20.711], [1.749, 0.123, 18.888], [9.828, 5.377, 22.1], [7.24, 3.628, 21.003], [5.825, 1.882, 20.52], [3.33, 9.874, 14.082], [3.476, 8.852, 12.102], [3.43, 7.127, 22.525], [0.428, 8.908, 18.343], [3.104, 5.377, 20.713], [7.661, 10.499, 14.53], [9.911, 1.754, 16.334], [3.009, 3.536, 17.201], [6.768, 3.465, 12.254], [6.042, 0.174, 15.727], [7.487, 9.502, 12.017], [10.083, 6.988, 15.815], [8.481, 5.454, 18.277], [5.914, 9.081, 18.462], [4.835, 7.769, 17.232], [5.696, 4.811, 14.704], [7.041, 3.762, 18.857], [7.355, 5.209, 11.108], [6.914, 6.825, 18.693], [8.587, 3.179, 12.911], [1.934, 7.291, 18.879]]}, "run_times": ["melt and quench of 2 cells with the learned potential PET-MAD, 64 runs (160 atoms): 2,253 to 5,041 s each on 4 vCPUs (AMD EPYC, Intel Xeon).", "r²SCAN relaxation, 128 runs (160 atoms): 98 to 742 s each on 16 vCPUs (AMD EPYC, Intel Xeon).", "HSE06 single point, 4 runs (160 atoms): 437 to 565 s each on 16 vCPUs (AMD EPYC)."]}